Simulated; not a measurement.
{"formula": "GaSn4", "space_group": "C2/m", "property": "relaxed structure and formation energy", "method": {"name": "r²SCAN", "program": "dft", "known_error": "On alloys and other crystals with few anions or none in our tests, it missed measured formation enthalpies by 0.05 eV per atom and volumes by 1.5% on average. Its competing phases and elements may have used any of our builds. Put on one zero, their energies agreed within 0.13 meV per atom in nine of ten, but about one magnetic run in fifty ended in another state."}, "notes": ["DFT took every step of the relaxation. No distortion of lower symmetry was looked for, except any that an order of spins or orbitals brings, so the crystal may be unstable against one.", "The values with spin–orbit coupling rest on a further run, with no atom moved. All the others leave it out.", "The hull is built from a list of measured and predicted phases of these elements, in the same method. Most of those were relaxed by a learned potential and then loosely by DFT, which in a few left the potential's cell as it was.", "The states at the Fermi level are averaged over about 0.1 eV.", "A label such as Sn1 counts that element's sites, in the structure's order.", "The formation energy is relative to α-Ga and grey Sn.", "Our list of phases has no other structure of this formula, so none was compared.", "r²SCAN puts grey tin, the reference for Sn, about 0.1 eV per atom too far below white tin, the metal (against the real difference in Mehl et al., arXiv:2010.07168). So a metal's formation energy can be about 0.1 eV too high for each Sn atom, as our fit to measured intermetallics also finds, with a wide scatter. That changes its energy above the hull only where elemental Sn is a competing phase."], "caution": "Some of these results are doubtful; see the notes after them.", "values": {"formation_energy_eV_per_atom": 0.227, "energy_above_hull_meV_per_atom": 227, "cohesive_energy_eV_per_atom": 2.95, "band_gap_eV": 0.0, "states_at_fermi_level_per_eV_per_atom": 0.48, "unenhanced_sommerfeld_coefficient_mJ_per_K2_per_mol_of_atoms": 1.12, "density_g_per_cm3": 6.96, "volume_Å3_per_atom": 25.98, "magnetic_order": "none", "formation_energy_with_spin_orbit_eV_per_atom": 0.231, "band_gap_with_spin_orbit_eV": 0.0, "states_at_fermi_level_with_spin_orbit_per_eV_per_atom": 0.48, "dimensions_of_bonding": 3, "is_polar": false, "nearest_neighbours_Å": {"Ga–Ga": 2.73, "Ga–Sn": 2.99, "Sn–Sn": 3.04}, "neighbours": {"Ga": "1 Ga at 2.73 Å and 8 Sn at 2.99 to 3.25 Å", "Sn1": "7 Sn at 3.19 to 3.33 Å and 2 Ga at 3.22 Å", "Sn2": "6 Sn at 3.04 to 3.34 Å and 2 Ga at 3.25 Å", "Sn3": "2 Ga at 2.99 and 3.20 Å and 7 Sn at 3.08 to 3.34 Å"}, "lowest_mixture_of_other_formulas": [{"formula": "Sn", "share_of_atoms": 0.8}, {"formula": "Ga", "share_of_atoms": 0.2}], "energy_above_that_mixture_meV_per_atom": 227, "lower_form_from_a_second_start": {"space_group": "C2/m", "cell": {"a": 10.456, "b": 8.629, "c": 9.069, "beta": 140.13}, "sites": [["Ga", "4g", 0, 0.1723, 0], ["Sn", "4i", 0.1537, 0, 0.395], ["Sn", "4i", 0.2829, 0, 0.8395], ["Sn", "8j", 0.0709, 0.3152, 0.7263]]}}, "structure": {"cell": {"a": 9.032, "b": 8.463, "c": 8.233, "beta": 124.34}, "sites": [["Ga", "4g", 0, 0.1611, 0], ["Sn", "4i", 0.206, 0, 0.4293], ["Sn", "4i", 0.2965, 0, 0.8645], ["Sn", "8j", 0.0734, 0.3067, 0.7219]], "relaxed_in": "r²SCAN", "before_relaxation": {"source": "a calculated one from the Alexandria database", "space_group": "C2/m", "cell": {"a": 7.947, "b": 8.906, "c": 8.285, "beta": 116.44}, "sites": [["Ga", "4g", 0, 0.1569, 0], ["Sn", "4i", 0.1783, 0, 0.4405], ["Sn", "4i", 0.285, 0, 0.8686], ["Sn", "8j", 0.0707, 0.3154, 0.7137]]}}, "notes_on_the_results": {"notes": ["Started from a learned potential's guess instead, DFT relaxes the crystal into another form, with space group C2/m and 26.23 Å³ per atom, which is 17 meV per atom lower, and which the energy above the hull doesn't count.", "Neighbours in that form: Ga has 8 Sn at 2.96 to 3.33 Å and 1 Ga at 2.97 Å. Sn1 has 2 Ga at 2.96 Å and 6 Sn at 3.12 to 3.24 Å. Sn2 has 7 Sn at 2.97 to 3.34 Å and 2 Ga at 3.19 Å. Sn3 has 2 Ga at 3.03 and 3.33 Å and 7 Sn at 3.11 to 3.38 Å.", "The other values and the later notes are of the crystal, and not of that form.", "No moments survive from a start with parallel spins."]}, "run_times": {"relaxation_and_ground_state": ["The learned potential PET-MAD, first guess at the structure, which DFT may not use (10 atoms): 23 s on 4 vCPUs (AMD EPYC).", "r²SCAN single point, 4 runs (10 atoms): from 9 s (120 k-points, light settings) to 16 s (36 k-points, spin-polarised) on 4 vCPUs, summing to 49 s.", "r²SCAN single point, 3 runs (10 atoms): from 9 s (120 k-points, spin-polarised, light settings) to 10 s (320 k-points) on 16 vCPUs (AMD EPYC), summing to 28 s.", "r²SCAN relaxation, 6 runs (10 atoms): from 7 s (63 k-points, 4 steps) to 43 s (360 k-points, 12 steps) on 16 vCPUs (AMD EPYC), summing to 2.1 min.", "r²SCAN single point with band energies (10 atoms, 180 k-points, bands at 257 k-points): 21 s on 16 vCPUs (AMD EPYC).", "r²SCAN single point with density of states (10 atoms, 75 k-points, 600-point k-mesh for the density of states): 50 s on 16 vCPUs (AMD EPYC).", "r²SCAN+SOC single point with density of states (10 atoms, 75 k-points, 600-point k-mesh for the density of states): 38 s on 16 vCPUs (AMD EPYC).", "Together these used 75 vCPU-minutes."]}}